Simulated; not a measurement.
{"formula": "MoCr5Si2", "space_group": "P-4m2", "property": "altermagnetism and spin splitting", "method": {"name": "r²SCAN", "program": "The DFT code and BoltzTraP2 26.3.1", "known_error": "Its classing of a given order agreed with a second analysis for all 137 antiferromagnets in our tests, and r²SCAN overstated the largest splitting by 40% in the one metal that we set against photoemission (Yang et al., arXiv:2405.12575)."}, "notes": ["The remaining notes are on the crystal's structure and ground state.", "r²SCAN puts the magnetic metals Cr, Fe and Co too low in energy beside many of their compounds, so one that has been made can seem unstable, most of all where that element is among its competing phases.", "r²SCAN can give a metal moments that are too large, or that the real one lacks, and can choose the wrong order."], "caution": "The crystal's structure or ground state is in some doubt; see the notes after the results.", "structure": {"cell": {"a": 4.583, "c": 4.637}, "sites": [["Mo", "1a", 0, 0, 0], ["Cr", "1d", 0, 0, 0.5], ["Cr", "4k", 0.253, 0.5, 0.2491], ["Si", "2g", 0, 0.5, 0.7394]], "relaxed_in": "r²SCAN", "starting_structure": "a calculated one from the Open Quantum Materials Database"}, "values": {"is_altermagnet": true, "largest_spin_moment_within_a_sphere_μB": 1.44, "wave_type": "d", "mean_splitting_in_the_top_1_eV_of_filled_states_eV": 0.018, "mean_splitting_in_the_bottom_1_eV_of_empty_states_eV": 0.032, "largest_splitting_in_those_filled_states_eV": 0.168, "largest_spin_polarisation_of_a_current_percent": null, "is_clearly_below_other_sorts_of_order": false, "best_other_order_less_best_altermagnet_meV_per_magnetic_atom": 3.8}, "ground_state": {"method": "r²SCAN", "program": "dft", "energy_above_hull_meV_per_atom": 43, "magnetic_order": "antiferromagnetic"}, "notes_on_the_results": {"notes": ["In the calculated order, spins are opposed in all of the Cr2–Cr2 pairs at 2.26 Å and in all at 2.32 Å. An element's sites are numbered as they come in the structure. The real crystal's pattern can be another.", "It is an altermagnet, of d-wave type. No translation or inversion takes one spin's atoms to the other's, but a twofold rotation does. So the two spins' bands are split, with a sign that changes across two surfaces through Γ. Of the orders that were searched, the best that isn't an altermagnet lies 30 meV per magnetic atom higher. An order that alternates from cell to cell is no altermagnet. For each of the 5 distinct ways to double the cell, the one that is most like this order was also run, with no atom moved from this order's own relaxed structure. The lowest of those, which alternates across the (001) planes, lies within 4 meV per magnetic atom of it, which is too close to rank. Of the others, 1 couldn't be compared, since it turned into an altermagnet as the electrons converged. One more start in a doubled cell had only some of the spins alternate. Its cell and atoms were relaxed, after which its last run ends as an altermagnet, and isn't counted. The energy that is given for the best other order counts the lowest of the doubled cells too.", "The splittings leave out spin–orbit coupling, and are between each band and the same band of the other spin at its k-point. A mean splitting is over a mesh of 1,009 k-points that is skewed to keep off the planes where symmetry allows no splitting. The largest splitting found in the top 1 eV of the filled states is 0.17 eV, between −0.98 and −0.81 eV from the Fermi level, at a point near k = (0.32, 0.25, 0.46). Bands are paired in order of energy, which understates a splitting where they cross. By BoltzTraP2, at 300 K and with one relaxation time for both spins, a current is polarised by 2% at most, which is less than the k-mesh resolves. Here k is in the reciprocal axes of the conventional cell.", "The remaining notes are on the crystal's structure and ground state.", "In its magnetic order, a distortion strains the crystal by up to 0.2%, which is averaged out in the structure that is given."]}, "run_times": {"this_property": ["r²SCAN single point with band energies (8 atoms, 896 k-points, bands at 504 k-points, spin-polarised): 38 s on 16 vCPUs (AMD EPYC).", "BoltzTraP2, band interpolation and Boltzmann transport for one spin (8 atoms, 6 bands, 533 irreducible k-points): 3 s on 16 vCPUs (Intel Xeon).", "r²SCAN single point, 8 runs (spin-polarised): from 15 s (8 atoms, 432 k-points) to 95 s (16 atoms, 6×6×6 k-mesh) on 16 vCPUs (AMD EPYC), summing to 5.4 min.", "r²SCAN relaxation (16 atoms, 192 k-points, spin-polarised, 6 steps): 17 min on 16 vCPUs (Intel Xeon).", "r²SCAN single point (16 atoms, 216 k-points, spin-polarised): 6.3 min on 4 vCPUs (Intel Xeon).", "Together these used 6.7 vCPU-hours."]}}